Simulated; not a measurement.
{"formula": "Li2Pb3Cl8", "space_group": "C2/m", "property": "electric field gradients and quadrupole couplings", "method": {"name": "r²SCAN+rVV10", "program": "dft", "known_error": "In our tests on 74 crystals, 83 quadrupole couplings of various elements lay typically 10% from the measured ones, and within 25% four times in five, though small ones can be far off."}, "notes": ["The gradients are for atoms at rest. Vzz is the tensor's principal value of largest size. A coupling is the size of eQVzz/h, for the isotope's tabulated quadrupole moment Q (Stone, IAEA, INDC(NDS)-0833, 2021). A site's number counts its element's sites in the structure's order.", "Spin–orbit coupling is left out, which can move the gradients at and beside Pb. In our tests it moved some heavy elements' by next to nothing, and Bi's in Bi₂Se₃ by over half.", "We haven't compared a gradient at Pb1 and Pb2 with measurement, so the known error doesn't cover it.", "The remaining notes are on the crystal's structure and ground state.", "Without spin–orbit coupling, the gap in r²SCAN+rVV10 of a halide of Tl or Pb is typically about 10% too narrow.", "With spin–orbit coupling a gap in r²SCAN+rVV10 is usually too narrow, so it needn't be nearer the real one than the gap without."], "caution": "Some of these results are doubtful; see the notes after them.", "structure": {"cell": {"a": 12.673, "b": 8.515, "c": 7.233, "beta": 112.32}, "sites": [["Li", "4i", 0.336, 0, 0.8843], ["Pb", "2a", 0, 0, 0], ["Pb", "4h", 0, 0.2672, 0.5], ["Cl", "4i", 0.1302, 0, 0.7451], ["Cl", "4i", 0.3662, 0, 0.233], ["Cl", "8j", 0.1277, 0.2586, 0.2448]], "relaxed_in": "r²SCAN+rVV10", "starting_structure": "a calculated one from the Alexandria database"}, "values": {"sites": {"Li": {"Vzz_1e21_V_per_m2": 0.067, "asymmetry": 0.64, "isotope": "7Li", "quadrupole_coupling_size_MHz": 0.064, "highest_NQR_line_MHz": 0.034}, "Pb1": {"Vzz_1e21_V_per_m2": -9.06, "asymmetry": 0.85}, "Pb2": {"Vzz_1e21_V_per_m2": -7.66, "asymmetry": 0.92}, "Cl1": {"Vzz_1e21_V_per_m2": 1.11, "asymmetry": 0.62, "Vzz_axis": "at 30° to its shortest bond (to Li)", "isotope": "35Cl", "quadrupole_coupling_size_MHz": 2.19, "highest_NQR_line_MHz": 1.16}, "Cl2": {"Vzz_1e21_V_per_m2": -6.41, "asymmetry": 0.53, "Vzz_axis": "at 60° to its shortest bond (to Li)", "isotope": "35Cl", "quadrupole_coupling_size_MHz": 12.7, "highest_NQR_line_MHz": 6.62}, "Cl3": {"Vzz_1e21_V_per_m2": -6.12, "asymmetry": 0.2, "Vzz_axis": "at 67° to its shortest bond (to Li)", "isotope": "35Cl", "quadrupole_coupling_size_MHz": 12.1, "highest_NQR_line_MHz": 6.08}}}, "ground_state": {"method": "r²SCAN+rVV10", "program": "dft", "energy_above_hull_meV_per_atom": 86, "magnetic_order": "none"}, "notes_on_the_results": {"notes": ["By Löwdin's projections, Cl1's p orbital along the axis of Vzz holds 1.84 electrons, and the two across it 1.84 each on average; Cl2's p orbital along the axis of Vzz holds 1.93 electrons, and the two across it 1.80 each on average; Cl3's p orbital along the axis of Vzz holds 1.94 electrons, and the two across it 1.82 each on average. These counts move charge from anions to cations, so they compare only between sites with like neighbours, and to about 0.03 electron. In our tests an imbalance of under 0.2 electron followed the gradient poorly.", "Where the asymmetry is near 1, Vzz's sign and axis say little."]}, "run_times": {"this_property": ["r²SCAN+rVV10 single point with electric field gradients (13 atoms, 5×5×5 k-mesh): 10 s on 16 vCPUs (Intel Xeon).", "r²SCAN+rVV10 single point (13 atoms, 5×5×5 k-mesh): 14 s on 16 vCPUs (Intel Xeon).", "Together these used 6.4 vCPU-minutes."]}}